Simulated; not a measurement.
{"formula": "BaGd2ZnO5", "space_group": "Pnma", "property": "relaxed structure and ground state", "method": {"name": "revPBE+D3", "program": "dft", "in_general": "The crystal is relaxed with density functional theory in a plane-wave PAW code, using revPBE+D3, with spin. That is revPBE, a GGA functional, with the D3(BJ) correction for dispersion forces. DFT starts from a learned potential's guess (PET-MAD or PET-OMat) where that lies near the starting structure, and from the starting structure too where the guess goes far. A few collinear magnetic orders are tried wherever a moment survives, and the relaxation keeps the starting symmetry unless such an order lowers it. All this is at 0 K, for perfectly ordered crystals, without zero-point energy, spin–orbit coupling or a Hubbard U."}, "structure": {"cell": {"a": 12.462, "b": 5.766, "c": 7.148}, "sites": [["Ba", "4c", 0.0994, 0.25, 0.0775], ["Gd", "4c", 0.2073, 0.25, 0.6193], ["Gd", "4c", 0.4255, 0.25, 0.8988], ["Zn", "4c", 0.3492, 0.25, 0.3079], ["O", "4c", 0.4019, 0.25, 0.5705], ["O", "8d", 0.0647, 0.5039, 0.6682], ["O", "8d", 0.224, 0.0028, 0.3558]], "relaxed_in": "revPBE+D3", "starting_structure": "a measured one from the Crystallography Open Database", "before_relaxation": {"space_group": "Pnma", "cell": {"a": 12.497, "b": 5.776, "c": 7.16}, "sites": [["Ba", "4c", 0.0994, 0.25, 0.0758], ["Gd", "4c", 0.2075, 0.25, 0.6194], ["Gd", "4c", 0.4253, 0.25, 0.898], ["Zn", "4c", 0.351, 0.25, 0.3095], ["O", "4c", 0.3993, 0.25, 0.5745], ["O", "8d", 0.0684, 0.5058, 0.6685], ["O", "8d", 0.2219, 0.0032, 0.3558]]}}, "values": {"volume_Å3_per_atom": 14.27, "density_g_per_cm3": 7.72, "formation_energy_eV_per_atom": -2.835, "band_gap_eV": 2.77, "least_direct_gap_eV": 2.82, "magnetic_order": "ferrimagnetic", "net_spin_moment_μB_per_formula_unit": 0.0, "largest_atomic_spin_moment_μB": 6.8}, "measured": ["Measured at an unlisted temperature: a = 12.497 Å, b = 5.776 Å and c = 7.160 Å (Nakamura et al., Journal of the Ceramic Society of Japan 126, 292, 2018; COD 1549362). The relaxed volume is 0.6% smaller. In the measured cell, the relaxed fractional coordinates put every atom within 0.05 Å of its measured place."], "notes_on_the_results": {"notes": ["Relaxed BaGd₂ZnO₅: space group Pnma, 36 atoms in the primitive cell, 14.27 Å³ per atom, 7.72 g/cm³", "Neighbours: Ba has 11 O at 2.68 to 3.30 Å and 1 Zn at 3.22 Å. Gd1 and Gd2 have 7 O at 2.32 to 2.45 Å and 1 Zn at 2.84 to 3.07 Å. Zn has 5 O (1 at 1.99, 2 at 2.04 and 2 at 2.14 Å) and 2 Gd at 2.84 and 3.07 Å [ZnO₅ square pyramid]. O1 has 1 Zn at 1.99 Å, 2 Gd at 2.36 and 2.45 Å and 3 Ba (1 at 2.68 and 2 at 2.88 Å). O2 and O3 have 1 Zn at 2.04 to 2.14 Å, 3 Gd at 2.32 to 2.39 Å and 2 Ba at 2.90 to 3.30 Å. The shortest Gd–Gd distance is 3.37 Å, Ba–Gd 3.54 Å and Ba–Ba 3.96 Å.", "Formation energy: −2.835 eV per atom, from bcc Ba (space group Im-3m), hcp Gd (space group P6_3/mmc, antiferromagnetic in revPBE+D3, unlike the real metal), hcp Zn (space group P6_3/mmc) and O₂ molecules.", "Magnetism: ferrimagnetic, with no net moment. Its opposed Gd moments are equal, as in an antiferromagnet, and it counts as ferrimagnetic only because no symmetry relates their sites. Spins are opposed in all of the Gd1–Gd2 pairs at 3.37 Å and in all at 3.51 Å. The pairs that O bridges at over 140° are Gd–O–Gd at 4.71 Å (164°), all parallel. The moments within atomic spheres, whose radii are about 0.4 of each atom's shortest bond and so grow with it, are Gd1 6.80, Gd2 −6.79 μB.", "This is the lowest state found from 52 collinear starts. On the structure relaxed from parallel spins, rougher runs with fewer k-points give the states these energies in meV per Gd, by the share of pairs that are opposed: this order (all of Gd1–Gd2 at 3.37 Å, all at 3.51 Å, all at 3.68 Å, none of Gd1–Gd1 at 4.71 Å and all of Gd1–Gd2 at 5.82 Å), −5.5; all of Gd1–Gd2 at 3.37 Å, none at 3.51 Å, all at 3.68 Å, none of Gd1–Gd1 at 4.71 Å and all of Gd1–Gd2 at 5.82 Å, −5.2; all of Gd1–Gd2 at 3.37 Å, all at 3.51 Å, half at 3.68 Å, half of Gd1–Gd1 at 4.71 Å and all of Gd1–Gd2 at 5.82 Å, −5.2; all of Gd1–Gd2 at 3.37 Å, all at 3.51 Å, none at 3.68 Å, all of Gd1–Gd1 at 4.71 Å and all of Gd1–Gd2 at 5.82 Å, −4.8; parallel, 0. With the full k-points, and relaxed only where that promised a gain, this state lies 5.5 meV per Gd below parallel spins. This order promised next to none, so its structure is the one to which the parallel start relaxed. The list leaves out further states, from −5.2 up.", "Band gap (revPBE+D3): 2.77 eV, from the top of the valence bands at Γ in the spin of the negative moments to the bottom of the conduction bands at Γ in the other. The least direct gap within one spin is 2.82 eV, at Γ."]}, "run_times": {"this_calculation": ["The learned potential PET-OMat, first guess at the structure, which DFT may not use (36 atoms): 7 s on 4 vCPUs (AMD EPYC).", "revPBE+D3 single point, 46 runs (36 atoms, spin-polarised): from 20 s to 49 s (both of those: 18 k-points, light settings) on 4 vCPUs (AMD EPYC), summing to 26 min.", "revPBE+D3 single point, 11 runs (spin-polarised): from 13 s (72 atoms, 8 k-points, light settings) to 50 s (36 atoms, 80 k-points) on 16 vCPUs, summing to 3.7 min.", "revPBE+D3 relaxation (36 atoms, 16 k-points, spin-polarised, 5 steps): 18 s on 16 vCPUs (AMD EPYC).", "revPBE+D3 single point with band energies, 4 runs (36 atoms, 80 k-points, spin-polarised): from 25 s (bands at 6 k-points) to 72 s (bands at 58 k-points) on 16 vCPUs, summing to 2.9 min.", "s-dftd3, D3 dispersion energies at several volumes (36 atoms): 1 s on 4 vCPUs (AMD EPYC).", "Together these used 3.6 vCPU-hours."]}}